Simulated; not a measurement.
{"material": "amorphous Ge₃₂Te₆₈", "family": "infrared chalcogenide glasses", "design": {"base": "Te", "second": "Ge", "second_percent": 32, "third": null, "third_percent": 0, "fourth": null, "fourth_percent": 0}, "nominal_atomic_percent": {"Ge": 32.0, "Te": 68.0}, "method": "One cell of this glass, which learned potentials quenched from the melt and DFT then relaxed. One cell's values scatter about the glass's. The melts were cooled under a load, which was chosen to bring six trial glasses near their measured densities. So fast a quench leaves more disorder than a real glass has, and the composition may really crystallise or unmix. VASP then calculated the cells in r²SCAN+rVV10 at one k-point, without spin. A cell counts as relaxed if no force is over 0.15 eV/Å. A learned potential proposes how the ions follow a strain or a field, and directions in which it slides are pinned. That can leave one cell's modulus a fifth too high. The moduli are Voigt's averages, an upper bound. Neighbours are counted within 0.4 Å of the sum of their covalent radii but not across four-membered rings, and their means are over the atoms. The mean bond length averages each kind of bond's median. The formation energy is from the elements' crystals and molecules, whose runs had their own cutoff and k-meshes, with no correction. The electrons' responses are plain r²SCAN's. The spectrum is of independent electrons on a finer mesh, with the empty bands raised by HSE06's shift. Tauc's line is fitted where α is 100,000 to 400,000 per cm. The index is at 1550 nm, from that spectrum alone. The index leaves out the defects' absorption, below the Tauc gap or under 0.25 eV in r²SCAN. A nearly gapless cell's index can be a fifth from the others'.", "check_against_measurements": {"summary": "Against measurements on chalcogenide films and glasses, this method's mean error, and its root-mean-square error in a change, were: density 3% low and 4% (32 cases, and 1 with no value); Young's modulus 14% low and 20% (32 cases); index 7% high and 11% (18 cases); dielectric constant κ 4% high and 24% (8 cases, and 2 with no value); Tauc gap 22% low and 29% (27 cases). Over amorphous materials of all sorts, they were 1% high and 2% for 50 bond lengths, and 1% high and 13% for 53 coordination numbers. Between like materials the Tauc gap did no better than predicting no change. There were too few cases to judge dielectric constant κ. No formation energy or thermal conductivity was compared.", "properties": {"density": {"bar": "met", "least_change_taken_as_resolved": "10%"}, "Young's modulus": {"bar": "missed, with an error in a change of 20%, against a bar of 13% and 44% for predicting no change", "least_change_taken_as_resolved": "22%"}, "refractive index": {"bar": "missed, with an error in a change of 11%, against a bar of 3.5% and 22% for predicting no change", "least_change_taken_as_resolved": "13%"}, "mean bond length": {"bar": "missed, with an error in a change of 2.7% among films, against a bar of 2% and 22% for predicting no change", "least_change_taken_as_resolved": "4%"}, "mean coordination number": {"bar": "missed, with an error in a change of 13% (15% among films), against a bar of 10% and 69% for predicting no change", "least_change_taken_as_resolved": "17%"}}, "failed": {"Tauc gap, between like materials": "an error in a change of 29%, against a bar of 9% and 24% for predicting no change"}}, "atoms_in_the_cell": {"Ge": 32, "Te": 68}, "density_g_per_cm3": 5.273, "youngs_modulus_gpa": 20.117, "mean_coordination": 2.72, "mean_bond_length_angstrom": 2.665, "formation_energy_ev_per_atom": 0.059, "static_dielectric_constant": 23.673, "refractive_index": 4.376, "tauc_gap_ev": 0.528, "bulk_modulus_gpa": 15.441, "shear_modulus_gpa": 7.841, "electronic_dielectric_constant": 14.404, "hse06_gap_between_levels_at_gamma_ev": 0.775, "failures": [], "structure_from_the_learned_potential": {"cubic_cell_side_angstrom": 15.008, "positions_angstrom": {"Ge": [[1.095, 4.675, 8.051], [14.439, 14.428, 14.831], [13.588, 14.565, 6.75], [5.39, 4.725, 5.001], [10.976, 3.905, 12.58], [9.012, 1.258, 14.979], [8.407, 6.688, 3.322], [6.605, 0.493, 11.575], [0.688, 2.61, 1.6], [6.072, 11.624, 1.071], [10.35, 1.588, 11.691], [9.549, 7.836, 11.666], [4.134, 10.289, 4.608], [11.09, 2.162, 7.282], [11.5, 10.544, 9.343], [8.992, 10.296, 2.746], [13.823, 3.174, 10.513], [13.125, 9.198, 13.095], [8.49, 2.834, 3.739], [12.533, 12.365, 12.015], [2.306, 14.069, 5.402], [11.042, 11.95, 5.364], [2.766, 10.078, 13.086], [3.749, 14.746, 9.034], [0.099, 5.453, 13.509], [4.768, 7.727, 11.128], [4.043, 3.068, 3.64], [3.574, 7.129, 6.509], [0.53, 11.019, 5.39], [1.017, 7.065, 4.309], [6.078, 8.058, 13.165], [10.705, 5.533, 6.02]], "Te": [[5.388, 0.922, 4.301], [1.656, 0.81, 0.005], [14.845, 13.704, 4.548], [13.224, 5.517, 9.418], [3.385, 14.16, 2.953], [0.307, 8.425, 2.213], [10.123, 14.54, 13.369], [5.875, 13.962, 7.683], [10.934, 3.425, 4.482], [11.37, 9.229, 2.538], [6.966, 8.667, 2.397], [4.397, 1.61, 10.768], [14.453, 5.011, 4.703], [12.2, 12.043, 3.084], [8.599, 11.086, 5.229], [13.119, 2.863, 1.473], [12.769, 7.046, 5.708], [1.285, 2.758, 9.994], [3.63, 10.007, 10.635], [10.951, 14.237, 6.547], [12.174, 1.197, 9.796], [10.08, 8.397, 9.171], [8.081, 9.696, 12.764], [10.579, 6.503, 2.033], [13.799, 6.029, 0.817], [3.611, 6.793, 3.884], [6.212, 12.916, 11.88], [8.754, 0.485, 2.472], [10.667, 4.601, 8.521], [0.611, 8.592, 13.728], [8.672, 12.286, 1.092], [3.858, 4.751, 7.512], [1.705, 4.897, 0.825], [2.887, 11.78, 6.584], [11.947, 11.227, 14.364], [5.237, 13.861, 14.802], [1.918, 10.719, 3.034], [1.825, 13.549, 10.351], [3.118, 5.782, 11.726], [11.609, 7.09, 13.131], [2.59, 12.545, 14.054], [10.359, 12.59, 10.523], [5.566, 12.461, 3.693], [7.016, 4.646, 2.456], [12.589, 0.113, 1.511], [1.519, 2.428, 4.079], [2.459, 1.021, 7.136], [4.142, 3.241, 1.02], [7.133, 12.108, 9.286], [7.01, 5.792, 13.993], [13.982, 14.513, 12.269], [13.568, 3.067, 13.127], [1.287, 6.715, 9.892], [4.258, 8.815, 14.845], [1.156, 8.201, 6.681], [12.603, 10.525, 6.955], [6.632, 1.707, 13.91], [5.333, 8.874, 7.32], [8.213, 5.525, 11.532], [8.415, 1.353, 9.944], [8.484, 6.826, 5.925], [14.745, 12.912, 8.562], [14.961, 11.867, 0.068], [10.017, 3.639, 0.044], [7.14, 2.571, 5.958], [6.453, 7.191, 9.227], [13.777, 10.229, 10.728], [13.761, 2.164, 6.743]]}}, "structure_relaxed_by_dft": {"cubic_cell_side_angstrom": 15.131, "positions_angstrom": {"Ge": [[1.134, 4.903, 8.139], [14.265, 14.478, 0.184], [13.567, 14.647, 6.846], [5.435, 4.88, 5.005], [11.045, 4.066, 12.783], [8.954, 1.372, 0.01], [8.497, 6.752, 3.233], [6.717, 0.482, 11.667], [0.594, 2.51, 1.861], [5.962, 11.622, 1.25], [10.4, 1.702, 11.86], [9.819, 7.767, 11.729], [4.039, 10.461, 4.677], [11.168, 2.075, 7.752], [11.764, 10.463, 9.4], [9.028, 10.422, 2.664], [14.041, 3.294, 10.686], [13.53, 9.195, 12.751], [8.456, 2.887, 3.829], [13.399, 12.519, 11.629], [2.24, 14.205, 5.673], [11.079, 12.051, 5.431], [2.894, 10.265, 13.069], [3.616, 14.823, 9.246], [0.213, 5.487, 13.685], [4.884, 7.944, 11.056], [4.091, 3.075, 3.806], [3.598, 7.286, 6.446], [0.427, 11.138, 5.187], [1.007, 7.048, 4.246], [6.243, 8.212, 13.081], [10.82, 5.458, 5.993]], "Te": [[5.373, 1.0, 4.784], [1.485, 0.461, 0.544], [14.941, 13.896, 4.642], [13.324, 5.577, 9.554], [3.491, 14.276, 3.292], [0.352, 8.369, 2.072], [10.183, 14.812, 13.578], [5.681, 14.093, 7.756], [10.951, 3.458, 4.331], [11.412, 9.339, 2.472], [6.962, 8.774, 2.556], [4.391, 1.472, 11.01], [14.619, 4.999, 4.842], [12.345, 12.111, 3.199], [8.666, 11.105, 5.19], [13.162, 2.878, 1.496], [12.798, 7.048, 5.634], [1.404, 2.954, 10.082], [3.675, 10.189, 10.577], [10.941, 14.373, 6.548], [12.38, 1.24, 10.071], [10.183, 8.428, 9.195], [8.413, 9.637, 12.887], [10.438, 6.794, 1.591], [14.052, 6.021, 0.877], [3.608, 6.809, 3.828], [6.464, 12.982, 11.795], [8.525, 0.559, 2.52], [10.813, 4.645, 8.607], [0.792, 8.732, 13.764], [8.548, 12.317, 0.921], [3.915, 4.935, 7.558], [1.843, 4.591, 0.836], [2.696, 11.797, 6.675], [12.354, 11.371, 13.92], [5.073, 13.652, 14.789], [1.945, 10.867, 2.919], [1.588, 13.696, 10.556], [3.338, 5.933, 11.709], [11.967, 7.077, 13.164], [2.571, 12.654, 14.128], [10.798, 12.455, 10.767], [5.644, 12.597, 3.975], [7.034, 4.705, 2.467], [12.483, 0.179, 1.903], [1.532, 2.516, 4.332], [2.234, 1.043, 7.434], [4.161, 2.847, 1.177], [7.309, 12.386, 9.223], [6.801, 5.776, 13.774], [14.025, 14.892, 12.765], [13.727, 3.211, 13.321], [1.276, 6.842, 10.11], [4.544, 9.172, 14.802], [1.167, 8.339, 6.553], [12.7, 10.623, 6.938], [6.67, 1.814, 13.932], [5.433, 9.025, 7.146], [8.349, 5.514, 11.517], [8.523, 1.423, 10.032], [8.684, 6.888, 5.851], [14.861, 12.93, 8.629], [14.503, 11.864, 0.482], [10.088, 3.715, 0.123], [7.204, 2.805, 6.134], [6.547, 7.426, 9.13], [14.134, 9.696, 10.249], [13.755, 2.128, 6.886]]}}, "run_times": ["melt and quench on a learned NEP in LAMMPS, and an anneal on PET-MAD-S 1.6, 6 runs (100 atoms): 1,688 to 1,781 s each on 4 vCPUs (AMD EPYC).", "r²SCAN+rVV10 relaxation in VASP, 6 runs (100 atoms): 797 to 2,290 s each on 16 vCPUs (AMD EPYC, Intel Xeon).", "r²SCAN response to a field in VASP, with no result, 2 runs: 4,259 to 9,806 s each on 16 vCPUs (AMD EPYC, Intel Xeon).", "r²SCAN+rVV10 elastic constants in VASP, 6 runs (100 atoms): 822 to 1,827 s each on 16 vCPUs (AMD EPYC, Intel Xeon).", "HSE06 levels in VASP, 4 runs (100 atoms): 143 to 244 s each on 16 vCPUs (AMD EPYC, Intel Xeon).", "r²SCAN optical spectrum in VASP, 4 runs (100 atoms): 367 to 721 s each on 16 vCPUs (AMD EPYC, Intel Xeon).", "r²SCAN response to a field in VASP, 2 runs (100 atoms): 1,890 to 2,970 s each on 16 vCPUs (AMD EPYC, Intel Xeon).", "r²SCAN+rVV10 force constants in VASP, 2 runs (100 atoms): 653 to 911 s each on 16 vCPUs (AMD EPYC, Intel Xeon)."]}